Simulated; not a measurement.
{"formula": "K2BaYF8", "space_group": "I-4m2", "property": "magnetic ground state among collinear orders", "method": {"name": "r²SCAN", "program": "dft", "known_error": "On oxides and halides that come out as metals without a U in our tests, it told rightly whether a magnet has a net moment or is an antiferromagnet in 25 of 44, and gave moments to 32 of 38 that have no magnetic order. Its competing phases and elements may have used any of our builds. Put on one zero, their energies agreed within 0.13 meV per atom in nine of ten, but about one magnetic run in fifty ended in another state."}, "notes": ["The moments are spins alone, and a site's is that within a sphere whose radius is about 0.4 of its atom's shortest bond.", "r²SCAN can give a metal moments that are too large, or that the real one lacks, and can choose the wrong order."], "caution": "Some of these results are doubtful; see the notes after them.", "values": {"magnetic_order": "ferromagnetic", "kind_of_order_is_decided_in_this_method": false, "net_moment_μB_per_formula_unit": 1.0, "magnetisation_T": 0.055, "site_moments_μB": {"F": 0.13}, "spin_polarisation_at_fermi_level_percent": -100, "whole_band_gap_of_the_insulating_spin_eV": 7.76, "list_of_orders": [{"order": "parallel spins", "energy_meV_per_magnetic_atom": 0}, {"order": "no moments", "energy_meV_per_magnetic_atom": 11.8}]}, "structure": {"cell": {"a": 6.036, "c": 11.531}, "sites": [["K", "2a", 0, 0, 0], ["K", "2c", 0, 0.5, 0.25], ["Ba", "2b", 0, 0, 0.5], ["Y", "2d", 0, 0.5, 0.75], ["F", "16j", 0.2184, 0.2778, 0.6371]], "relaxed_in": "r²SCAN", "starting_structure": "a calculated one from the Alexandria database"}, "ground_state": {"method": "r²SCAN", "program": "dft", "energy_above_hull_meV_per_atom": 76}, "notes_on_the_results": {"notes": ["By their coarse meshes of k-points, the list's energies can be several meV off.", "The polarisation is averaged over about 0.1 eV, and is negative since it favours the minority spin.", "The magnetic order is undecided, since a rougher run with opposed spins, which are slight within the atomic spheres, ended near or below parallel spins and wasn't followed up. The values are for the lowest of the other states.", "No state is clearly lower than this one, of those found from seven collinear starts. The list's distances and energies, per F, are from rougher runs with fewer k-points, on the structure relaxed from parallel spins. With the two compared states relaxed and with the full k-points, the best other state lies 10.7 meV per F higher. One rougher run, whose opposed spins are slight within the atomic spheres, ended 0.8 meV per F above parallel spins, and isn't counted among the other states. So parallel spins may lead by less or not at all.", "The ground state's Fermi level lies about 0.2 eV below a gap of about 7.3 eV, with 1 hole between them for every 12 atoms. It is a half-metal, with its gap in the majority spin. The crystal's carriers and moments are those of holes in its anions' p bands. A functional without exact exchange spreads such holes too far, and so can a hybrid on the same symmetric structure. A real crystal would probably trap them, on single anions or in bonds between two, and not be a magnetic metal."]}}